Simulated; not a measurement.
{"subject": "Diffusion of V along the coincidence interface of Cu(111) with Si-terminated 3C-SiC(111)", "series": ["Solutes and the host's own atoms diffusing along the coincidence interface of Cu(111) with Si-terminated 3C-SiC(111), in which the moving element changes", "Diffusion of V along interfaces of Cu (fcc), in which the liner or cap changes"], "method": "Plane-wave PAW r²SCAN, at a cutoff of 450 eV, with no spin–orbit coupling, zero-point energy, tunnelling or entropy. The periodic cell has 163 sites and one defect, 9.1 Å from its images. Its size is fixed, as are the atoms at its second interface, 14.4 Å away through the Cu and 10.3 Å on the other side. The perfect crystal's cell has 108 sites, and meshes that are about as dense. A learned potential proposed the defect's forms and the hops between them, some of several atoms at once, from 4.5 Å into the Cu, where heights are negative, to 1.0 Å beyond the interface. The guest wasn't tried on the sites of the SiC or inside that, where it may lie lower. An optimiser of ours then relaxed on r²SCAN's forces the forms that might be lowest, and the forms and saddles of the lowest routes, aiming at 0.03 eV/Å, on 6 k-points and with a Gaussian smearing of 0.25 eV. It passed by those of the host's hops that the potential, corrected by the case's DFT results, put about 0.3 eV or more under their route's top. Hops in which atoms pass from site to site in a ring round the cell were left out. Each relaxed hop was traced from end to end, in steps that move no atom by more than about 1 Å, so a short one may have no points but its ends and its top. No frequencies were calculated. Each energy is a single point on 34 k-points, with a search for lower electronic states, extrapolated from a smearing of 0.15 eV. There the program solves a few k-points and interpolates to the rest, and the search's trials take a coarser mesh. The other methods are such single points on r²SCAN's deciding structures, on 34 k-points, scaled to their own volume of Cu: PBEsol (390 eV, lengths × 0.9964) and RPBE (390 eV, lengths × 1.0269). Lengths, charges and moments are r²SCAN's. A route is a chain of hops that carries V on without end, at least partly along the named direction, and its migration barrier is its highest point over that defect's lowest form. A guest and its vacancy or extra atom travel together, within about half the cell's width, so routes on which they part are left out. Each activation energy counts from the lowest state in its own cell, so where the interface binds the mover it can have a higher one than the crystal and still carry more. An activation energy adds the cost of forming that defect from the lowest state of V in the same cell, with the host's atoms taken from or given to the perfect crystal.", "known_errors": "In random cases without a gap, a second search, twice as hard and on another potential, changed the easiest direction's value by 0.03 eV on average (2% of the mean value), and by over 0.1 eV in 4 of 32, and the other direction's by 0.02 eV on average (1% of the mean value), and by over 0.1 eV in 3 of 32. In tests, mostly of metals' grain boundaries, a new search in a cell of about twice the area changed the easiest direction's value by 0.15 eV on average (8% of the mean value), and by over 0.1 eV in 7 of 12, and the other direction's by 0.13 eV on average (6% of the mean value), and by over 0.1 eV in 3 of 11. One ordered boundary or interface at 0 K isn't a real one, which is more disordered and has many routes.", "lab_check": "This sort missed its lab check, of activation energies along wires' interfaces. Differences between liners or caps were off by 0.39 eV, or 128% of their measured size. Real liners and caps are often amorphous, and ours are crystals.", "clean_interface": {"method": "r²SCAN", "surface_cells_of_wire_and_partner": [13, 9], "angle_between_their_shortest_lattice_vectors_deg": 13.9, "wire_strain_percent": 0, "partner_principal_strains_percent": [-1.4, -1.4], "wire_thickness_A": 14.4, "partner_thickness_A": 10.3, "wire_atoms_in_a_full_layer": 13, "wire_atoms_added_at_the_interface": 0, "wires_outer_layers": [{"atoms": 13, "spacing_from_the_partners_first_layer_A": 2.2}], "pairs_across_the_interface": {"Cu-C": {"shortest_A": 2.81}, "Cu-Si": {"shortest_A": 2.33, "within_2.92_A": {"pairs_per_nm2": 26.4, "mean_A": 2.55}}}, "work_of_separation_J_m2": 3.3, "work_of_parting_one_layer_within_the_wire_J_m2": 2.95, "found_by": "learned potentials' searches over translations and the number of the wire's atoms, with the lowest forms relaxed in r²SCAN. The orientation and termination were chosen, and the interface was kept sharp."}, "in_the_perfect_crystal": [{"defect": "V on a site", "searched": {"PET-MAD": {"starts": 5, "forms": 1}, "r²SCAN": {"forms": 1}}, "forms": [{"form": "A", "V": {"neighbours_A": {"Cu": [2.56, 2.56, 2.56, 2.56, 2.56, 2.56, 2.56, 2.56, 2.56, 2.56, 2.56, 2.56]}, "next_atom_beyond_those_A": 3.57, "Voronoi_volume_A3": 11.9, "from_the_nearest_Cu_site_A": 0.0, "Bader_charge_e": 1.01, "moment_muB": 2.01}, "over_the_lowest_form_eV": {"r²SCAN": 0.0}}], "lowest_form_over_the_lowest_state_of_V_here_eV": {"r²SCAN": 0.0, "PBEsol": 0.0, "RPBE": 0.0}}, {"defect": "V in place of Cu, with one Cu vacancy", "searched": {"PET-MAD": {"starts": 20, "forms": 4, "paths": 25}, "r²SCAN": {"forms": 8, "paths": 3, "further_tops_looked_at": 4}}, "forms": [{"form": "A", "V": {"neighbours_A": {"Cu": [2.56, 2.56, 2.56, 2.56, 2.56, 2.56, 2.56, 2.57, 2.57, 2.57, 2.57, 2.57]}, "next_atom_beyond_those_A": 3.56, "Voronoi_volume_A3": 11.9, "from_the_nearest_Cu_site_A": 0.01, "Bader_charge_e": 1.01, "moment_muB": 2.01}, "emptiest_Cu_site_before_it_was_emptied": {"neighbours_A": {"Cu": [2.53, 2.53, 2.53, 2.53, 2.53, 2.53, 2.53, 2.53, 2.53, 2.53, 2.53, 2.53]}, "next_atom_beyond_those_A": 3.58, "Voronoi_volume_A3": 11.4}, "nearest_atom_to_that_site_now_A": 2.49, "V_to_that_A": 6.69, "over_the_lowest_form_eV": {"r²SCAN": 0.0}}, {"form": "B", "V": {"neighbours_A": {"Cu": [2.55, 2.56, 2.56, 2.56, 2.56, 2.56, 2.57, 2.57, 2.57, 2.57, 2.58, 2.59]}, "next_atom_beyond_those_A": 3.55, "Voronoi_volume_A3": 11.9, "from_the_nearest_Cu_site_A": 0.02, "Bader_charge_e": 1.01, "moment_muB": 2.02}, "emptiest_Cu_site_before_it_was_emptied": {"neighbours_A": {"Cu": [2.53, 2.53, 2.53, 2.53, 2.53, 2.53, 2.53, 2.53, 2.53, 2.53, 2.53, 2.53]}, "next_atom_beyond_those_A": 3.58, "Voronoi_volume_A3": 11.4}, "nearest_atom_to_that_site_now_A": 2.45, "V_to_that_A": 5.04, "over_the_lowest_form_eV": {"r²SCAN": 0.03}}, {"form": "C", "V": {"neighbours_A": {"Cu": [2.52, 2.52, 2.52, 2.52, 2.56, 2.56, 2.61, 2.61, 2.61, 2.61, 2.64]}, "next_atom_beyond_those_A": 3.42, "Voronoi_volume_A3": 13.1, "from_the_nearest_Cu_site_A": 0.14, "Bader_charge_e": 1.01, "moment_muB": 2.14}, "emptiest_Cu_site_before_it_was_emptied": {"neighbours_A": {"Cu": [2.53, 2.53, 2.53, 2.53, 2.53, 2.53, 2.53, 2.53, 2.53, 2.53, 2.53, 2.53]}, "next_atom_beyond_those_A": 3.58, "Voronoi_volume_A3": 11.4}, "nearest_atom_to_that_site_now_A": 2.39, "V_to_that_A": 2.39, "over_the_lowest_form_eV": {"r²SCAN": 0.03}}, {"form": "D", "V": {"neighbours_A": {"Cu": [2.55, 2.55, 2.55, 2.55, 2.56, 2.56, 2.56, 2.56, 2.56, 2.56, 2.56, 2.56]}, "next_atom_beyond_those_A": 3.56, "Voronoi_volume_A3": 11.8, "from_the_nearest_Cu_site_A": 0.0, "Bader_charge_e": 1.01, "moment_muB": 2.01}, "emptiest_Cu_site_before_it_was_emptied": {"neighbours_A": {"Cu": [2.53, 2.53, 2.53, 2.53, 2.53, 2.53, 2.53, 2.53, 2.53, 2.53, 2.53, 2.53]}, "next_atom_beyond_those_A": 3.58, "Voronoi_volume_A3": 11.4}, "nearest_atom_to_that_site_now_A": 2.49, "V_to_that_A": 3.58, "over_the_lowest_form_eV": {"r²SCAN": 0.05}}], "lowest_form_over_the_lowest_state_of_V_here_eV": {"r²SCAN": 1.14, "PBEsol": 1.24, "RPBE": 0.99}, "main_hops": [{"hop": 1, "between_forms": ["C", "C"], "atoms_that_move_A": [["V", 2.26]], "V_at_the_top": {"neighbours_A": {"Cu": [2.4, 2.4, 2.4, 2.4, 2.75, 2.75, 2.75, 2.75]}, "next_atom_beyond_those_A": 3.28, "Voronoi_volume_A3": 14.9, "Bader_charge_e": 1.05, "moment_muB": 2.29}, "top_over_its_two_ends_eV": {"r²SCAN": [0.59, 0.59]}, "top_over_the_lowest_form_eV": {"r²SCAN": 0.62}}, {"hop": 2, "between_forms": ["D", "C"], "atoms_that_move_A": [["Cu", 2.43]], "Cu_at_the_top": {"neighbours_A": {"Cu": [2.33, 2.33, 2.35, 2.35, 2.68, 2.73, 2.75], "V": [2.71]}, "next_atom_beyond_those_A": 3.27, "Voronoi_volume_A3": 14.4, "Bader_charge_e": 0.01, "moment_muB": 0.03}, "top_over_its_two_ends_eV": {"r²SCAN": [0.71, 0.73]}, "top_over_the_lowest_form_eV": {"r²SCAN": 0.76}}], "lowest_route_in_any_direction": {"hops_in_a_repeat": 5, "repeat_A": 2.53, "highest_hop": 2, "migration_barrier_eV": {"r²SCAN": 0.76, "PBEsol": 0.79, "RPBE": 0.67}}}, {"defect": "V as an interstitial, or on a site beside an interstitial Cu atom", "not_calculated": "The learned potential put this defect's forms, and any routes that it found, over 1 eV above another's."}], "at_the_interface": [{"defect": "V on a site", "searched": {"PET-MAD": {"starts": 26, "forms": 10}, "r²SCAN": {"forms": 2}}, "forms": [{"form": "A", "V": {"height_A": -0.76, "neighbours_A": {"C": [2.42], "Cu": [2.53, 2.53, 2.57, 2.6, 2.61, 2.68, 2.75, 2.76, 2.82], "Si": [2.56, 2.58, 2.69]}, "next_atom_beyond_those_A": 3.73, "Voronoi_volume_A3": 12.6, "from_the_nearest_Cu_site_A": 0.38, "Bader_charge_e": 1.04, "moment_muB": 1.81}, "over_the_lowest_form_eV": {"r²SCAN": 0.0}}], "lowest_form_over_the_lowest_state_of_V_here_eV": {"r²SCAN": 0.0, "PBEsol": 0.0, "RPBE": 0.0}}, {"defect": "V in place of Cu, with one Cu vacancy", "searched": {"PET-MAD": {"starts": 240, "forms": 211, "paths": 211}, "r²SCAN": {"forms": 24, "paths": 16, "further_tops_looked_at": 1}}, "forms": [{"form": "A", "V": {"height_A": -0.78, "neighbours_A": {"C": [2.42], "Cu": [2.49, 2.5, 2.66, 2.7, 2.73, 2.73, 2.77, 2.86], "Si": [2.57, 2.6, 2.68]}, "next_atom_beyond_those_A": 3.57, "Voronoi_volume_A3": 14.2, "from_the_nearest_Cu_site_A": 0.39, "Bader_charge_e": 1.06, "moment_muB": 1.94}, "emptiest_Cu_site_before_it_was_emptied": {"height_A": -1.07, "neighbours_A": {"Cu": [2.47, 2.51, 2.51, 2.54, 2.55, 2.56, 2.57, 2.57, 2.58], "Si": [2.6, 2.74]}, "next_atom_beyond_those_A": 3.11, "Voronoi_volume_A3": 12.4}, "nearest_atom_to_that_site_now_A": 2.3, "V_to_that_A": 2.3, "over_the_lowest_form_eV": {"r²SCAN": 0.0}}, {"form": "B", "V": {"height_A": -0.76, "neighbours_A": {"C": [2.42], "Cu": [2.52, 2.54, 2.62, 2.62, 2.64, 2.7, 2.74, 2.76, 2.8], "Si": [2.55, 2.59, 2.7]}, "next_atom_beyond_those_A": 3.73, "Voronoi_volume_A3": 12.7, "from_the_nearest_Cu_site_A": 0.36, "Bader_charge_e": 1.04, "moment_muB": 1.85}, "emptiest_Cu_site_before_it_was_emptied": {"height_A": -1.07, "neighbours_A": {"Cu": [2.47, 2.51, 2.51, 2.54, 2.55, 2.56, 2.57, 2.57, 2.58], "Si": [2.6, 2.74]}, "next_atom_beyond_those_A": 3.11, "Voronoi_volume_A3": 12.4}, "nearest_atom_to_that_site_now_A": 2.23, "V_to_that_A": 4.67, "over_the_lowest_form_eV": {"r²SCAN": 0.01}}, {"form": "C", "V": {"height_A": -0.77, "neighbours_A": {"C": [2.42], "Cu": [2.51, 2.57, 2.59, 2.62, 2.63, 2.69, 2.73, 2.74, 2.82], "Si": [2.56, 2.58, 2.7]}, "next_atom_beyond_those_A": 3.69, "Voronoi_volume_A3": 12.7, "from_the_nearest_Cu_site_A": 0.39, "Bader_charge_e": 1.04, "moment_muB": 1.84}, "emptiest_Cu_site_before_it_was_emptied": {"height_A": -1.07, "neighbours_A": {"Cu": [2.47, 2.51, 2.51, 2.54, 2.55, 2.56, 2.57, 2.57, 2.58], "Si": [2.6, 2.74]}, "next_atom_beyond_those_A": 3.11, "Voronoi_volume_A3": 12.4}, "nearest_atom_to_that_site_now_A": 2.31, "V_to_that_A": 4.19, "over_the_lowest_form_eV": {"r²SCAN": 0.04}}, {"form": "D", "V": {"height_A": -0.75, "neighbours_A": {"C": [2.41], "Cu": [2.46, 2.5, 2.57, 2.61, 2.61, 2.68, 2.74, 2.81], "Si": [2.48, 2.62, 2.72]}, "next_atom_beyond_those_A": 3.69, "Voronoi_volume_A3": 12.9, "from_the_nearest_Cu_site_A": 0.77, "Bader_charge_e": 1.01, "moment_muB": 1.86}, "emptiest_Cu_site_before_it_was_emptied": {"height_A": -3.2, "neighbours_A": {"Cu": [2.5, 2.51, 2.52, 2.52, 2.52, 2.52, 2.53, 2.53, 2.54, 2.54, 2.56, 2.58]}, "next_atom_beyond_those_A": 3.51, "Voronoi_volume_A3": 11.4}, "nearest_atom_to_that_site_now_A": 2.13, "V_to_that_A": 3.1, "over_the_lowest_form_eV": {"r²SCAN": 0.69}}, {"form": "E", "V": {"height_A": -3.07, "neighbours_A": {"Cu": [2.5, 2.52, 2.53, 2.54, 2.56, 2.58, 2.59, 2.6, 2.6, 2.61, 2.65]}, "next_atom_beyond_those_A": 3.45, "Voronoi_volume_A3": 13.1, "from_the_nearest_Cu_site_A": 0.2, "Bader_charge_e": 1.01, "moment_muB": 2.09}, "emptiest_Cu_site_before_it_was_emptied": {"height_A": -1.07, "neighbours_A": {"Cu": [2.47, 2.51, 2.51, 2.54, 2.55, 2.56, 2.57, 2.57, 2.58], "Si": [2.6, 2.74]}, "next_atom_beyond_those_A": 3.11, "Voronoi_volume_A3": 12.4}, "nearest_atom_to_that_site_now_A": 2.32, "V_to_that_A": 2.43, "over_the_lowest_form_eV": {"r²SCAN": 0.9}}, {"form": "F", "V": {"height_A": -3.03, "neighbours_A": {"Cu": [2.52, 2.53, 2.53, 2.55, 2.55, 2.57, 2.6, 2.61, 2.63, 2.64, 2.64]}, "next_atom_beyond_those_A": 3.35, "Voronoi_volume_A3": 13.3, "from_the_nearest_Cu_site_A": 0.24, "Bader_charge_e": 1.02, "moment_muB": 2.14}, "emptiest_Cu_site_before_it_was_emptied": {"height_A": -1.16, "neighbours_A": {"Si": [2.39], "Cu": [2.47, 2.49, 2.52, 2.52, 2.53, 2.54, 2.54, 2.55, 2.57]}, "next_atom_beyond_those_A": 3.22, "Voronoi_volume_A3": 12.3}, "nearest_atom_to_that_site_now_A": 2.15, "V_to_that_A": 2.47, "over_the_lowest_form_eV": {"r²SCAN": 1.0}}, {"form": "G", "V": {"height_A": -3.03, "neighbours_A": {"Cu": [2.51, 2.52, 2.53, 2.54, 2.55, 2.56, 2.62, 2.63, 2.63, 2.65, 2.67]}, "next_atom_beyond_those_A": 3.3, "Voronoi_volume_A3": 13.3, "from_the_nearest_Cu_site_A": 0.27, "Bader_charge_e": 1.02, "moment_muB": 2.11}, "emptiest_Cu_site_before_it_was_emptied": {"height_A": -1.14, "neighbours_A": {"Si": [2.38], "Cu": [2.47, 2.5, 2.52, 2.52, 2.53, 2.54, 2.54, 2.57, 2.58]}, "next_atom_beyond_those_A": 3.06, "Voronoi_volume_A3": 12.3}, "nearest_atom_to_that_site_now_A": 2.24, "V_to_that_A": 2.24, "over_the_lowest_form_eV": {"r²SCAN": 1.02}}], "lowest_form_over_the_lowest_state_of_V_here_eV": {"r²SCAN": 0.92, "PBEsol": 1.08, "RPBE": 0.85}, "main_hops": [{"hop": 1, "between_forms": ["G", "D"], "atoms_that_move_A": [["V", 2.83]], "V_at_the_top": {"height_A": -2.08, "neighbours_A": {"Cu": [2.41, 2.42, 2.42, 2.43, 2.7, 2.75, 2.76, 2.78]}, "next_atom_beyond_those_A": 3.16, "Voronoi_volume_A3": 15.0, "Bader_charge_e": 1.03, "moment_muB": 2.29}, "top_over_its_two_ends_eV": {"r²SCAN": [0.55, 0.88]}, "top_over_the_lowest_form_eV": {"r²SCAN": 1.58}}, {"hop": 2, "between_forms": ["one that isn't listed", "one that isn't listed"], "atoms_that_move_A": [["Cu", 2.33]], "Cu_at_the_top": {"height_A": -1.0, "neighbours_A": {"Cu": [2.34, 2.35, 2.42], "Si": [2.38]}, "next_atom_beyond_those_A": 2.66, "Voronoi_volume_A3": 15.4, "Bader_charge_e": -0.03, "moment_muB": 0.03}, "top_over_the_lowest_form_eV": {"r²SCAN": 1.58}}, {"hop": 3, "between_forms": ["E", "F"], "atoms_that_move_A": [["Cu", 2.74]], "Cu_at_the_top": {"height_A": -0.72, "neighbours_A": {"Cu": [2.31, 2.41, 2.92], "Si": [2.4, 2.57, 2.76], "C": [2.44], "V": [2.53]}, "next_atom_beyond_those_A": 3.1, "Voronoi_volume_A3": 15.3, "Bader_charge_e": -0.01, "moment_muB": 0.05}, "top_over_its_two_ends_eV": {"r²SCAN": [0.76, 0.65]}, "top_over_the_lowest_form_eV": {"r²SCAN": 1.65}}], "lowest_route_along_[-101]": {"highest_hop": 3, "migration_barrier_eV": {"r²SCAN": 1.65, "PBEsol": 1.58, "RPBE": 1.46}}, "lowest_route_along_[1-21]": {"highest_hop": 3, "migration_barrier_eV": {"r²SCAN": 1.65, "PBEsol": 1.58, "RPBE": 1.46}}}, {"defect": "V as an interstitial, or on a site beside an interstitial Cu atom", "not_calculated": "The learned potential put this defect's forms, and any routes that it found, over 1 eV above another's."}], "result": {"in the perfect crystal": {"carried_in_r²SCAN_by": "V in place of Cu, with one Cu vacancy", "activation_energy_eV": {"r²SCAN": 1.91, "PBEsol": 2.03, "RPBE": 1.66}}, "along [-101]": {"carried_in_r²SCAN_by": "V in place of Cu, with one Cu vacancy", "activation_energy_eV": {"r²SCAN": 2.58, "PBEsol": 2.67, "RPBE": 2.31}}, "along [1-21]": {"carried_in_r²SCAN_by": "V in place of Cu, with one Cu vacancy", "activation_energy_eV": {"r²SCAN": 2.58, "PBEsol": 2.67, "RPBE": 2.31}}, "segregation_energy_eV_negative_if_bound": {"r²SCAN": -0.91, "PBEsol": -0.91, "RPBE": -0.83}, "easiest_top_over_the_lowest_state_in_the_perfect_crystal_eV": {"r²SCAN": 1.66, "PBEsol": 1.75, "RPBE": 1.48}, "easiest_direction_less_the_perfect_crystal_eV": {"r²SCAN": 0.67, "PBEsol": 0.63, "RPBE": 0.65}, "agreement": "The methods agree on the sign. In r²SCAN, PBEsol and RPBE the activation energy is higher along the interface. They span 0.04 eV, or 6% of the largest.", "with_the_segregation_energy_counted": {"about": "That difference plus the segregation energy is the change in the activation energy of the flux of V, while it's dilute and in equilibrium with the perfect crystal. A strongly bound one soon fills its sites, and then gains less.", "easiest_direction_less_the_perfect_crystal_eV": {"r²SCAN": -0.24, "PBEsol": -0.28, "RPBE": -0.17}, "agreement": "The methods agree on the sign. In r²SCAN, PBEsol and RPBE that flux has a lower activation energy along the interface. They span 0.11 eV, or 39% of the largest."}, "log10_rates": {"about": "The common logarithm of (kT/h) exp(−E/kT), per second, with that activation energy as E. The prefactor is assumed, and entropies and correlation are left out, so it may be off by a few powers of ten.", "at_100_C": {"easiest direction": {"r²SCAN": -22.0, "PBEsol": -23.2, "RPBE": -18.3, "spread": 4.9}, "perfect crystal": {"r²SCAN": -12.9, "PBEsol": -14.5, "RPBE": -9.5, "spread": 5.0}}, "at_400_C": {"easiest direction": {"r²SCAN": -6.2, "PBEsol": -6.8, "RPBE": -4.1, "spread": 2.7}, "perfect crystal": {"r²SCAN": -1.2, "PBEsol": -2.1, "RPBE": 0.7, "spread": 2.8}}}}, "structures": {"of": "V in place of Cu, with one Cu vacancy, at the interface, relaxed in r²SCAN", "cell_A": [[8.8487, 2.1895, 0.0], [-6.3205, 6.5684, 0.0], [0.0, 0.0, 24.6907]], "interface_at_z_A": 12.35, "symbols": "Si Si Si Si Si Si Si Si Si C C C C C C C C C Cu Cu Cu Cu Cu Cu Cu Cu Cu Cu Cu Cu Cu Si Si Si Si Si Si Si Si Si C C C C C C C C C Si Si Si Si Si Si Si Si Si C C C C C C C C C Si Si Si Si Si Si Si Si Si C C C C C C C C C Cu Cu Cu Cu Cu Cu Cu Cu Cu Cu Cu Cu Cu Cu Cu Cu Cu Cu Cu Cu Cu Cu Cu Cu Cu Cu Cu Cu Cu Cu Cu Cu Cu Cu Cu Cu Cu Cu Cu Cu Cu Cu Cu Cu Cu Cu Cu Cu Cu Cu Cu Cu Cu Cu Cu Cu Cu Cu Cu Cu Cu Cu Cu Cu Cu Cu Cu Cu Cu Cu Cu Cu Cu Cu Cu Cu V", "lowest_form_A": [[-2.1, 2.19, 21.06], [-6.31, 6.56, 21.04], [0.85, 2.91, 21.06], [-4.21, 4.38, 21.06], [-3.35, 7.3, 21.06], [3.8, 3.65, 21.06], [-1.25, 5.11, 21.08], [5.92, 1.46, 21.06], [1.69, 5.83, 21.06], [-0.83, 3.4, 21.69], [1.28, 1.2, 21.67], [2.11, 4.13, 21.62], [-2.94, 5.59, 21.69], [4.23, 1.94, 21.62], [5.06, 4.87, 21.62], [0.01, 6.33, 21.69], [7.19, 2.69, 21.67], [2.94, 7.06, 21.67], [5.03, 4.46, 23.58], [3.69, 6.58, 23.55], [-6.31, 6.56, 23.5], [-1.25, 2.24, 23.5], [-2.57, 4.43, 23.49], [-3.74, 6.54, 23.5], [1.32, 2.08, 23.55], [-0.01, 4.31, 23.49], [-1.18, 6.58, 23.49], [3.9, 2.17, 23.58], [2.48, 4.3, 23.58], [1.23, 6.54, 23.5], [6.4, 2.28, 23.55], [2.89, 0.69, 13.45], [-1.27, 5.06, 13.41], [-0.4, 8.02, 13.42], [0.83, 2.92, 13.46], [1.68, 5.83, 13.43], [-6.34, 6.56, 13.45], [3.77, 3.71, 13.47], [-4.21, 4.38, 13.45], [6.74, 4.36, 13.47], [4.19, 1.95, 13.98], [-0.02, 6.31, 14.06], [7.15, 2.66, 14.13], [2.08, 4.15, 14.13], [2.94, 7.04, 14.1], [1.24, 1.21, 14.12], [5.06, 4.87, 14.13], [-2.94, 5.58, 14.11], [-0.85, 3.39, 14.14], [-2.95, 5.59, 16.0], [-0.85, 3.4, 16.02], [-0.01, 6.32, 15.98], [1.25, 1.21, 16.0], [2.1, 4.14, 16.02], [2.95, 7.05, 16.0], [4.2, 1.94, 15.96], [5.06, 4.87, 16.02], [7.16, 2.67, 16.01], [-1.69, 6.82, 16.6], [0.41, 4.62, 16.64], [1.26, 7.53, 16.62], [2.53, 2.43, 16.61], [3.37, 5.35, 16.64], [-4.64, 6.08, 16.62], [5.47, 3.15, 16.61], [-2.53, 3.89, 16.64], [-0.43, 1.69, 16.64], [-2.53, 3.89, 18.54], [-0.42, 1.7, 18.53], [0.42, 4.62, 18.53], [-4.63, 6.08, 18.52], [2.53, 2.43, 18.52], [3.37, 5.35, 18.53], [-1.68, 6.81, 18.52], [5.48, 3.16, 18.52], [1.26, 7.53, 18.52], [-1.26, 5.11, 19.16], [0.84, 2.91, 19.15], [1.68, 5.84, 19.15], [-3.37, 7.29, 19.14], [3.79, 3.64, 19.14], [-4.22, 4.38, 19.16], [-0.41, 8.02, 19.15], [-2.1, 2.18, 19.15], [-6.32, 6.56, 19.14], [6.34, 3.66, 0.91], [5.07, 5.87, 0.91], [-5.03, 5.86, 0.9], [0.01, 1.46, 0.91], [-1.26, 3.65, 0.88], [-2.48, 5.86, 0.88], [2.58, 1.46, 0.91], [1.27, 3.62, 0.91], [0.04, 5.82, 0.88], [5.12, 1.46, 0.91], [3.82, 3.65, 0.92], [2.55, 5.82, 0.92], [1.3, 8.02, 0.91], [7.63, 2.92, 2.98], [-2.48, 2.93, 2.97], [-3.74, 5.13, 2.97], [1.32, 0.74, 2.98], [0.04, 2.92, 2.97], [-1.22, 5.11, 2.96], [-2.47, 7.3, 2.97], [2.58, 2.92, 2.98], [1.31, 5.1, 2.98], [0.06, 7.3, 2.97], [5.11, 2.92, 2.98], [3.84, 5.12, 2.98], [2.58, 7.3, 2.97], [-2.46, 4.39, 5.04], [-3.71, 6.58, 5.03], [1.33, 2.19, 5.04], [0.07, 4.38, 5.05], [-1.18, 6.58, 5.05], [3.87, 2.2, 5.04], [2.6, 4.38, 5.04], [1.34, 6.57, 5.05], [6.39, 2.19, 5.05], [5.12, 4.39, 5.04], [3.87, 6.58, 5.03], [-6.25, 6.58, 5.04], [-1.2, 2.2, 5.04], [-1.18, 3.67, 7.12], [-2.42, 5.85, 7.11], [2.63, 1.47, 7.1], [1.37, 3.64, 7.12], [0.1, 5.85, 7.14], [5.15, 1.47, 7.13], [3.89, 3.65, 7.12], [2.63, 5.83, 7.1], [1.35, 8.03, 7.09], [6.4, 3.67, 7.11], [5.14, 5.85, 7.11], [-4.96, 5.85, 7.08], [0.09, 1.48, 7.09], [0.1, 2.94, 9.17], [-1.14, 5.15, 9.22], [-2.39, 7.3, 9.2], [2.68, 2.9, 9.22], [1.39, 5.09, 9.18], [0.11, 7.31, 9.21], [5.18, 2.93, 9.24], [3.91, 5.1, 9.18], [2.65, 7.3, 9.12], [7.69, 2.94, 9.13], [-2.43, 2.96, 9.18], [-3.67, 5.14, 9.15], [1.38, 0.76, 9.12], [1.33, 2.24, 11.23], [0.11, 4.43, 11.3], [2.69, 4.36, 11.32], [1.45, 6.54, 11.19], [6.54, 2.17, 11.25], [5.22, 4.42, 11.36], [3.98, 6.59, 11.19], [-6.19, 6.58, 11.13], [-1.18, 2.23, 11.23], [-2.35, 4.51, 11.28], [-3.71, 6.61, 11.17], [4.07, 2.02, 11.56]], "top_of_the_easiest_route_A": [[-2.1, 2.19, 21.06], [-6.31, 6.56, 21.04], [0.85, 2.91, 21.06], [-4.21, 4.38, 21.06], [-3.35, 7.3, 21.06], [3.8, 3.65, 21.06], [-1.25, 5.11, 21.08], [5.92, 1.46, 21.06], [1.69, 5.83, 21.06], [-0.83, 3.4, 21.69], [1.28, 1.2, 21.67], [2.11, 4.13, 21.62], [-2.94, 5.59, 21.69], [4.23, 1.94, 21.62], [5.06, 4.87, 21.62], [0.01, 6.33, 21.69], [7.19, 2.69, 21.67], [2.94, 7.06, 21.67], [5.03, 4.46, 23.58], [3.69, 6.58, 23.55], [-6.31, 6.56, 23.5], [-1.25, 2.24, 23.5], [-2.57, 4.43, 23.49], [-3.74, 6.54, 23.5], [1.32, 2.08, 23.55], [-0.01, 4.31, 23.49], [-1.18, 6.58, 23.49], [3.9, 2.17, 23.58], [2.48, 4.3, 23.58], [1.23, 6.54, 23.5], [6.4, 2.28, 23.55], [2.93, 0.74, 13.45], [-1.31, 5.14, 13.43], [-0.44, 8.01, 13.44], [0.86, 2.91, 13.49], [1.7, 5.85, 13.43], [-6.32, 6.56, 13.43], [3.79, 3.65, 13.46], [-4.2, 4.38, 13.46], [6.68, 4.36, 13.42], [4.21, 1.94, 14.11], [-0.0, 6.31, 14.09], [7.15, 2.67, 14.07], [2.1, 4.14, 14.11], [2.95, 7.06, 14.11], [1.25, 1.21, 14.12], [5.04, 4.87, 14.13], [-2.96, 5.61, 14.13], [-0.87, 3.4, 14.04], [-2.95, 5.6, 16.01], [-0.85, 3.4, 15.99], [-0.0, 6.32, 15.99], [1.26, 1.21, 16.01], [2.11, 4.14, 16.01], [2.95, 7.06, 16.0], [4.21, 1.94, 16.01], [5.05, 4.86, 16.02], [7.16, 2.67, 15.98], [-1.68, 6.81, 16.64], [0.41, 4.62, 16.62], [1.26, 7.54, 16.61], [2.52, 2.43, 16.63], [3.37, 5.35, 16.64], [-4.64, 6.08, 16.64], [5.48, 3.16, 16.63], [-2.53, 3.89, 16.63], [-0.43, 1.7, 16.61], [-2.53, 3.89, 18.53], [-0.42, 1.7, 18.52], [0.42, 4.62, 18.53], [-4.63, 6.08, 18.52], [2.53, 2.43, 18.53], [3.37, 5.35, 18.53], [-1.68, 6.81, 18.53], [5.48, 3.16, 18.53], [1.26, 7.54, 18.51], [-1.26, 5.11, 19.16], [0.84, 2.91, 19.15], [1.68, 5.84, 19.15], [-3.37, 7.29, 19.15], [3.8, 3.65, 19.14], [-4.21, 4.38, 19.15], [-0.41, 8.03, 19.15], [-2.1, 2.19, 19.15], [-6.32, 6.57, 19.14], [6.34, 3.66, 0.91], [5.08, 5.86, 0.9], [-5.02, 5.85, 0.9], [0.02, 1.45, 0.91], [-1.26, 3.65, 0.88], [-2.48, 5.85, 0.88], [2.58, 1.46, 0.91], [1.28, 3.62, 0.91], [0.04, 5.81, 0.88], [5.12, 1.46, 0.91], [3.82, 3.64, 0.92], [2.55, 5.81, 0.91], [1.31, 8.01, 0.9], [7.64, 2.92, 2.97], [-2.48, 2.92, 2.97], [-3.73, 5.12, 2.96], [1.32, 0.73, 2.97], [0.04, 2.91, 2.97], [-1.21, 5.11, 2.96], [-2.46, 7.29, 2.97], [2.58, 2.91, 2.98], [1.32, 5.09, 2.97], [0.07, 7.29, 2.97], [5.12, 2.92, 2.98], [3.85, 5.11, 2.97], [2.59, 7.29, 2.97], [-2.45, 4.38, 5.04], [-3.7, 6.57, 5.03], [1.34, 2.18, 5.03], [0.08, 4.37, 5.05], [-1.17, 6.56, 5.05], [3.88, 2.18, 5.03], [2.61, 4.37, 5.03], [1.34, 6.55, 5.04], [6.4, 2.19, 5.04], [5.14, 4.38, 5.04], [3.88, 6.56, 5.03], [-6.24, 6.56, 5.02], [-1.19, 2.19, 5.04], [-1.17, 3.64, 7.14], [-2.42, 5.84, 7.12], [2.64, 1.46, 7.09], [1.38, 3.63, 7.11], [0.1, 5.81, 7.14], [5.17, 1.46, 7.1], [3.9, 3.64, 7.1], [2.64, 5.82, 7.09], [1.36, 8.0, 7.06], [6.42, 3.66, 7.11], [5.16, 5.83, 7.11], [-4.95, 5.83, 7.06], [0.1, 1.44, 7.08], [-1.16, 5.09, 9.27], [-2.38, 7.31, 9.17], [2.7, 2.92, 9.19], [1.4, 5.11, 9.19], [0.11, 7.27, 9.16], [5.19, 2.93, 9.19], [3.91, 5.11, 9.19], [2.65, 7.31, 9.1], [7.68, 2.88, 9.11], [-2.42, 2.91, 9.24], [-3.68, 5.11, 9.14], [1.41, 0.71, 9.11], [1.48, 2.19, 11.28], [-1.12, 6.52, 11.3], [3.98, 2.23, 11.38], [2.67, 4.4, 11.32], [1.42, 6.54, 11.18], [6.46, 2.14, 11.22], [5.3, 4.39, 11.36], [3.89, 6.61, 11.21], [-6.22, 6.65, 11.11], [-0.53, 3.49, 11.63], [-2.58, 4.5, 11.29], [-3.67, 6.67, 11.18], [0.14, 2.88, 9.26]]}, "run_times": ["search for forms and paths on the learned potential PET-MAD, 18 runs (107 to 163 atoms): 1 to 2,191 s each on 8 vCPUs (AMD EPYC, AMD EPYC 9755, Intel Xeon).", "search for forms and paths on the learned potential PET-MAD, 2 runs (162 to 164 atoms): 1,962 to 15,149 s each on 16 vCPUs (AMD EPYC 9755).", "force constants on the learned potential PET-MAD, from which DFT's optimiser starts, 14 runs (162 to 163 atoms): 122 to 485 s each on 8 vCPUs (AMD EPYC 9755).", "r²SCAN relaxations of forms, paths and saddles in the DFT code, 16 runs (162 to 163 atoms): 12 to 123 s each on one H100.", "r²SCAN single point, with a search for lower electronic states, in the DFT code, 18 runs (107 to 163 atoms): 31 to 52 s each on one H100.", "PBEsol stresses of the perfect crystal, for its lattice, in the DFT code (1 atoms): 4 s on 16 vCPUs (AMD EPYC).", "PBEsol single point, with a search for lower electronic states, in the DFT code, 8 runs (107 to 163 atoms): 21 to 37 s each on one H100.", "RPBE stresses of the perfect crystal, for its lattice, in the DFT code (1 atoms): 5 s on 16 vCPUs (AMD EPYC).", "RPBE single point, with a search for lower electronic states, in the DFT code, 8 runs (107 to 163 atoms): 23 to 33 s each on one H100.", "r²SCAN single point, with a search for lower electronic states, in the DFT code (163 atoms): 45 s on one H200.", "PBEsol single point, with a search for lower electronic states, in the DFT code (163 atoms): 28 s on one H200.", "RPBE single point, with a search for lower electronic states, in the DFT code (163 atoms): 33 s on one H200.", "r²SCAN relaxations of forms, paths and saddles in the DFT code, 17 runs (107 to 108 atoms): 295 to 1,580 s each on 8 vCPUs (AMD EPYC 9755).", "r²SCAN single point, with a search for lower electronic states, in the DFT code (108 atoms): 371 s on 16 vCPUs (AMD EPYC).", "PBEsol single point, with a search for lower electronic states, in the DFT code (108 atoms): 364 s on 8 vCPUs (AMD EPYC).", "RPBE single point, with a search for lower electronic states, in the DFT code (108 atoms): 389 s on 8 vCPUs (AMD EPYC)."]}